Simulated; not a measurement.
{"formula": "LiSm2OsO6", "space_group": "P2_1/c", "property": "surface energy and band edges", "of": {"face": "(0 1 1)", "terminations": ["O, with Sm at 0.11 Å beneath it as cut", "2 Li, with O at 0.71 Å beneath it as cut"]}, "method": {"name": "r²SCAN on a slab", "program": "our DFT code"}, "notes": ["The cut breaks 15.6 Sm–O (2.35 to 2.70 Å) and 11.7 Li–O (2.05 to 2.15 Å) bonds per nm², for the two new faces together.", "The slab's two sides differ, so its energy and stress are their means, and any pair of numbers is in the order of the terminations.", "The slab is bare and stoichiometric. A learned potential (PET-OMat) chose its cut.", "The values leave out spin–orbit coupling.", "The remaining notes are on the crystal's structure and ground state.", "Sm is calculated as trivalent, with its 4f electrons held in the core, so their moment and levels are left out. Its PAW file is pslibrary's, regenerated with an added f projector that was set by agreement with VASP.", "Sm's empty 4f level may really lie below the conduction band, and narrow the gap.", "A non-collinear magnetic order, of which none was calculated, may be lower.", "With spin–orbit coupling a gap in r²SCAN is usually too narrow, so it needn't be nearer the real one than the gap without.", "The ground state's values with spin–orbit coupling are our DFT code's without it, plus the changes that VASP finds in r²SCAN, since our DFT code can't add it with our PAW files that hold 4f electrons in the core.", "The magnetic orders were compared without spin–orbit coupling, which is strong on Os, and can change which is lowest.", "r²SCAN can choose the wrong magnetic order, or give one to a crystal that really has none."], "caution": "Some of these results are doubtful; see the notes after them.", "values": {"mean_surface_energy_J_per_m2": null, "ionisation_energy_eV": null, "electron_affinity_eV": null}, "structure": {"cell": {"a": 5.367, "b": 5.762, "c": 9.295, "beta": 124.53}, "sites": [["Li", "2a", 0, 0, 0], ["Sm", "4e", 0.2301, 0.0739, 0.7487], ["Os", "2d", 0.5, 0, 0.5], ["O", "4e", 0.1505, 0.1835, 0.4499], ["O", "4e", 0.2669, 0.7097, 0.4442], ["O", "4e", 0.3598, 0.0347, 0.2552]], "relaxed_in": "r²SCAN", "starting_structure": "a calculated one from the Materials Project", "slab": {"atoms": 200, "thickness_A": 23.0, "surface_cell": {"a": 10.73, "b": 10.94, "gamma": 118.8}}}, "ground_state": {"method": "r²SCAN", "program": "our DFT code", "energy_above_hull_meV_per_atom": 0, "magnetic_order_without_4f_moments": "antiferromagnetic"}, "notes_on_the_results": {"notes": ["Those differ slightly, which adds to the error of any difference between the runs, and can by itself fail a check.", "As cut, the slab has an electric field inside, from a polar cut or from charge that passes between its sides, and it wasn't relaxed. Another termination of this face needn't have one. Such a field tilts a slab's levels, and makes its energy depend on its thickness. So its figures are unreliable, and none is given as a value.", "The remaining notes are on the crystal's structure and ground state.", "The ground state's band edges weren't searched for again with spin–orbit coupling, so its gap with that may be too wide.", "Without a U, the gap in r²SCAN of a compound with moments on an open d shell can be several times too narrow."], "on_the_method": {"known_error": "None applies, since it gives no value."}}, "run_times": {"this_property": ["The learned potential PET-OMat, first guess at the structure, which DFT may not use (40 atoms): 9 s on 4 vCPUs (Intel Xeon).", "The learned potential PET-OMat, screening and relaxations of candidate slabs, 4 runs: from 2.2 min (at most 96 atoms, 1 face) to 9.8 min (at most 200 atoms, 9 faces) on 16 vCPUs, summing to 21 min.", "Our DFT code, r²SCAN single point, 16 runs (spin-polarised): from 21 s (40 atoms, 24 k-points) to 9.8 min (200 atoms, 4 k-points, cell with vacuum) on 16 vCPUs (AMD EPYC), summing to 41 min.", "Our DFT code, r²SCAN single point, 2 runs (spin-polarised, cell with vacuum): 15 min (120 atoms, 49 k-points) and 36 min (200 atoms, 30 k-points) on 32 vCPUs.", "Our DFT code, r²SCAN relaxation in a fixed cell, 6 runs (spin-polarised, cell with vacuum): from 97 s (80 atoms, 9 k-points, 6 steps) to 5.3 min (200 atoms, 4 k-points, 5 steps) on 16 vCPUs (AMD EPYC), summing to 21 min.", "Our DFT code, r²SCAN single point with band energies, 4 runs (spin-polarised): from 17 s (40 atoms, 16 k-points, bands at 1 k-point) to 10 min (200 atoms, 4 k-points, bands at 14 k-points, cell with vacuum) on 16 vCPUs (AMD EPYC), summing to 23 min.", "Our DFT code, HSE06 single point with band energies (40 atoms, 16 k-points, bands at 1 k-point, spin-polarised): 6.8 min on 32 vCPUs (AMD EPYC).", "Our DFT code, HSE06 single point, 3 runs (spin-polarised, cell with vacuum): from 50 min (80 atoms, 4 k-points) to 2.1 h (120 atoms, 4 k-points) on 32 vCPUs (AMD EPYC), summing to 4.5 h.", "Our DFT code, r²SCAN single point, with its SCF unconverged (120 atoms, 9 k-points, spin-polarised, cell with vacuum): 30 min on 16 vCPUs (AMD EPYC).", "Our DFT code, r²SCAN single point (120 atoms, 9 k-points, spin-polarised, cell with vacuum): 58 min on 32 vCPUs (AMD EPYC).", "Together these used 244 vCPU-hours.", "These runs were for 6 cuts of its faces together."]}}